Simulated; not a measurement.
{"formula": "Zn2GeSiN4", "space_group": "P2_1", "property": "point defect", "of": {"defect": "Zn vacancy", "site": ["Zn", "2a", 0.0787, 0, 0.3721]}, "method": {"name": "DD-RSH-CAM supercell at one k-point, with the atoms held where r²SCAN left them after a search in PBEsol, and corrected for its size", "program": "VASP 6.6.1, with our DFT code for the band gap and the permittivities, and pydefect 0.10.1 for the correction"}, "notes": ["At a charge of 0 or above, the vacancy's holes can bond the anions around it in many ways. So further starting structures brought those anions together, or moved one towards the empty site. The most promising new structures, if any, were also relaxed in r²SCAN, and count where it finds them clearly lower. A still lower one isn't ruled out.", "Only the nearest neighbours are listed, so longer bonds may be left out.", "The remaining notes are on the crystal's structure and ground state.", "The gap in r²SCAN is typically 20 to 30% too narrow, by our tests."], "caution": "Some of these results are doubtful; see the notes after them.", "values": {"host_band_gap_eV": 4.8, "stable_charges": [4, 1, -1, -2], "further_charges_may_be_stable": true, "transition_levels": [{"charges": "+4/+1", "above_valence_band_eV": 0.52, "below_conduction_band_eV": 4.28}, {"charges": "+1/-1", "above_valence_band_eV": 1.56, "below_conduction_band_eV": 3.24}, {"charges": "-1/-2", "above_valence_band_eV": 2.2, "below_conduction_band_eV": 2.61}]}, "structure": {"cell": {"a": 5.343, "b": 5.098, "c": 6.342, "beta": 90.25}, "sites": [["Zn", "2a", 0.0787, 0, 0.3721], ["Zn", "2a", 0.4106, 0.5009, 0.8788], ["Ge", "2a", 0.4245, 0.503, 0.3704], ["Si", "2a", 0.0742, -0.0011, 0.8786], ["N", "2a", 0.0573, 0.3423, 0.9035], ["N", "2a", 0.091, 0.4007, 0.3482], ["N", "2a", 0.3864, 0.8991, 0.8603], ["N", "2a", 0.4361, 0.8653, 0.3879]], "relaxed_in": "r²SCAN", "starting_structure": "a calculated one from the Materials Project"}, "ground_state": {"method": "r²SCAN", "program": "our DFT code", "energy_above_hull_meV_per_atom": 6, "magnetic_order": "none"}, "notes_on_the_results": {"notes": ["Charges from +4 to −2 were calculated, in a supercell of 64 atoms whose images lie 9.7 Å apart. There, at one mean-value k-point, away from Γ, VASP relaxed 50 defect structures with PBEsol, and then, with r²SCAN, the best at each charge that the defect held. A relaxation stops, often at its first step in the second functional, once it is predicted to gain under 4 meV more in the first or 8 meV in the second, and that gain is counted. One that runs out of steps may have up to 50 meV left. The size correction (after Kumagai and Oba) uses a static permittivity of 9.3 to 10.1 by axis. Of two sites it is on the one that is lowest at a charge of −2, by 0.05 eV in PBEsol. Its other charges were started only there, and on another site its levels may differ.", "VASP then ran DD-RSH-CAM on eight of the defect's structures and on the perfect cell, with the atoms held. Those are the states that were stable in r²SCAN or might become so, and the hybrid hasn't tested any other charge. The valence-band top is the perfect cell's highest level, moved by r²SCAN's step from its k-point to the true top, and the gap of 4.8 eV is DD-RSH-CAM's by our DFT code. DD-RSH-CAM's share of exact exchange falls from 100% at short range to 20% at long range, which is the inverse of the crystal's electronic permittivity, and is half way between at 0.3 Å.", "As the Fermi level rises through the gap, the defect's charge goes from +4 to +1, then −1, then −2. (+4/+1) lies 0.52 eV above the valence-band top and 4.28 eV below the conduction-band bottom. It takes more than one electron at once (negative U), and there the charge +3 lies 0.17 eV higher and +2 lies 0.59 eV higher. (+1/−1) lies 1.56 eV above the valence-band top and 3.24 eV below the conduction-band bottom. It takes more than one electron at once (negative U), and there the charge 0 lies 0.25 eV higher. (−1/−2) lies 2.20 eV above the valence-band top and 2.61 eV below the conduction-band bottom.", "Counting from the valence-band top, the study from r²SCAN's energies, in HSE06's gap of 4.2 eV, has (0/−1) not settled; (−1/−2) at 1.71 eV. That puts (−1/−2) 2.45 eV below HSE06's conduction-band bottom. That study's energy at a charge of −1 isn't plain r²SCAN's, whose self-interaction tends to spread a carrier. The trapped hole's energy is taken from its orbital, as calculated in the same structure without that carrier.", "At a charge of −2, its 4 nearest N (at first 2.03 to 2.06 Å away) move about 0.1 Å outwards. At a charge of −1, with one unpaired electron and 73% of the atoms' spin on one N, its 4 nearest N (at first 2.03 to 2.06 Å away) move about 0.15 Å outwards. At a charge of +1, with one unpaired electron and 78% of the atoms' spin on three N, its 4 nearest N (at first 2.03 to 2.06 Å away) move by up to 0.2 Å outwards. At a charge of +4, one N atom nearby moves 2.0 Å, into the empty site, and then has 2 N at 1.30 to 1.44 Å.", "At a charge of +3, DD-RSH-CAM leaves a force of 2.6 eV/Å, net of any in the perfect cell, on an atom of a localised state that misses being stable by 0.17 eV, so that state might gain up to some tenths of an eV by relaxing. With self-interaction taken out, the study in r²SCAN traps a hole 1.71 eV from the valence-band top, at a charge of −1. Methods can differ by half an eV or more on such a carrier, even on one structure.", "The study in r²SCAN has these doubts, which the hybrid hasn't tested. With the Fermi level at the valence-band top, Ge on Zn's site and a distant vacancy of Ge together cost 5.4 eV less, so there this vacancy may turn into such a pair."], "on_the_method": {"known_error": "This sort of defect wasn't checked systematically, but donors' levels deeper than 0.1 eV were 0.4 eV from measured ones on average, and anion vacancies' 0.2 eV."}}, "run_times": {"this_property": ["Our DFT code, r²SCAN DFPT permittivity and Born charges with their ground state (16 atoms, 54 k-points, further k-points of its own for the field's response): 38 s on 4 vCPUs (Intel Xeon 6975P-C).", "Our DFT code, RPA@r²SCAN dielectric matrix at one q-point with its ground state (16 atoms, 4 k-points, 720 empty bands, 150 eV screening cutoff): 21 s on 16 vCPUs (AMD EPYC).", "Our DFT code, DD-RSH-CAM single point (16 atoms, 36 k-points): 51 s on 16 vCPUs (AMD EPYC).", "Our DFT code, DD-RSH-CAM's screened stand-in single point with band energies (16 atoms, 36 k-points, bands at 3 k-points): 53 s on 16 vCPUs (AMD EPYC).", "Our DFT code, r²SCAN single point (16 atoms, 54 k-points): 17 s on 4 vCPUs (Intel Xeon Platinum 8259CL).", "Our DFT code, HSE06 single point with band energies (16 atoms, 36 k-points, bands at 3 k-points): 67 s on 16 vCPUs (Intel Xeon).", "Our DFT code, r²SCAN single point with band energies (16 atoms, 108 k-points, bands at 4 k-points): 25 s on 4 vCPUs (Intel Xeon 6975P-C).", "Our DFT code, r²SCAN DFPT Γ-point phonons, permittivity and Born charges with their ground state (16 atoms, 54 k-points, further k-points of its own for the field's response): 1.7 min on 4 vCPUs (Intel Xeon 6975P-C).", "pydefect, finite-size charge corrections, 61 runs: 1 to 3 s each on 4 vCPUs, summing to 2.0 min.", "Its runs, timed or not, include those on the perfect crystal, and the semilocal search for the defect's structures."]}}